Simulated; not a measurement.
{"material": "WSi₂ on GaSb(110)", "family": "semiconductors under one contact", "design": {"semiconductor": "GaSb", "face": "(110)", "contact": "WSi2"}, "name": "WSi₂ on GaSb(110)", "semiconductor": "GaSb", "semiconductor_face": "(110)", "contact": "WSi2", "contact_structure": "MoSi₂ type", "contact_space_group": "I4/mmm", "spin": "none, so any magnetic order is left out", "terminating_element": null, "segregated_element": null, "method": "Periodic cells of alternating semiconductor and contact, each with two interfaces and its own orientation of the contact, which takes the strain. The learned potential PET-MAD chose each cell's endings and arrangement. Our DFT code then relaxed all but the semiconductor's middle in r²SCAN (PAW, 480 eV). A barrier joins r²SCAN's Fermi level to the bulk's HSE06 band edges through the electrostatic potential in that middle, with spin–orbit coupling in the valence edge. It and the interface energy are means of the cell's two interfaces. The interface energy is against the bulk semiconductor and the strained contact, whose strain energy is the learned potential's, at the chemical potentials given, which are in the middle of any range that is left free, and against the pure element for any added atoms. That with no reservoir has each cell at the potentials that favour it least, of those that the two crystals allow. A relaxation has settled once its forces are under 0.12 eV/Å and the next step promises under 0.03 eV, or once they are under 0.35 eV/Å and two steps have gained under 0.03 eV.", "check_against_measurements": {"summary": "The calculated electron barriers were compared with 84 published values, for cleanly laid metals and a few silicides on 16 semiconductors, and their difference between two semiconductors under one contact was 0.42 eV off (root mean square), or 0.38 eV without two partly finished cases. Diamond, SiC, GaN and ZnO were then set aside, as their barriers had been 0.6 to 1.2 eV off in separate checks of changing the contact, and on the other eleven it was 0.30 eV off, against 0.58 eV for predicting none, with barriers that were 0.16 eV too low on average, and nearly 0.4 eV on ZnS, ZnTe and CdTe. The difference between two contacts on one III–V crystal was worse than predicting none, and so was that between two nitrides or other such compounds on Si or Ge. On Ge, counting a later comparison, six of the seven contacts that were calculated under 0.35 eV measure 0.49 to 0.60. The ordered alloys, InAs, GaSb, AlSb, AlP, BP, BAs, BeTe, CdSe, the polar faces of CdS, compound contacts on any of these but Si and Ge, hole barriers, interface energies and the effect of changing the face are unchecked.", "properties": {"electron barrier": {"bar": "missed, with an error in a change of 0.42 eV, against a bar of 0.40 and 1.50 for predicting no change, once two partly finished cases are counted", "least_change_taken_as_resolved": "0.45 eV"}}, "failed": {"a barrier's change between two contacts on one III–V crystal": "an error in a change of 0.22 eV, against a bar of 0.40 and 0.17 for predicting no change", "a barrier's change between two nitrides or other such compounds on Si or Ge": "an error in a change of 0.36 eV, against a bar of 0.40 and 0.26 for predicting no change"}}, "notes": ["every interface is clean and at 0 K; the search lets the outer 3 to 4 Å of each crystal mix, which for a reactive metal can take up most or all of the contact, as that may be only 11 Å thick", "the search is short and can miss the lowest arrangement, and the barriers have no image lowering or band bending", "the k-mesh is shifted to leave out the zone's centre, so states at a band's very edge aren't sampled; a negative barrier means that the Fermi level lies in the band, and its size is rough", "VASP supplied the band edges' small steps from the k-mesh to the true extrema, and the spin–orbit shift"], "caution": "Some of these results are doubtful; see the notes after them.", "electron_barrier_eV": 0.26, "hole_barrier_eV": 0.27, "hse06_band_gap_eV": 0.54, "interface_energy_J_per_m2": 1.89, "interface_energy_with_no_reservoir_J_per_m2": 1.93, "values_are": "means over the cells", "cells_without_a_result": 0, "barrier_standard_error_eV": 0.08, "barrier_standard_error_is": "from these cells' scatter", "chemical_potentials_against_the_elements_eV": {"Ga": -0.23, "Sb": -0.23, "W": -0.47, "Si": -0.23}, "cells": [{"contact_face": "(001)", "contact_strains_percent": [1.3, -4.5], "area_angstrom2": 79.8, "formula": "Ga36Sb37Si63W32", "electron_barrier_eV": 0.44, "hole_barrier_eV": 0.1, "interface_energy_J_per_m2": 2.15, "k_mesh": [4, 2, 1], "largest_force_eV_per_angstrom": 0.104, "relaxation_settled": true, "thickest_mixed_layer_angstrom": 0.0, "contact_atoms": 95, "contact_atoms_over_3.6_angstrom_from_the_semiconductors": 75, "structure_from_the_learned_potential": {"lattice_angstrom": [[0.0, 6.132, 0.0], [-13.008, 0.0, 0.0], [-2.726, -1.368, 43.073]], "species": ["Si", "Si", "Si", "Si", "Si", "Si", "Si", "Si", "W", "W", "W", "W", "W", "W", "W", "W", "Si", "Si", "Si", "Si", "Si", "Si", "Si", "Sb", "Ga", "Ga", "Ga", "Sb", "Sb", "Sb", "Sb", "Sb", "Ga", "Sb", "Ga", "Ga", "Ga", "Ga", "Ga", "Sb", "Sb", "Sb", "Sb", "Sb", "Sb", "Ga", "Ga", "Ga", "Sb", "Sb", "Sb", "Ga", "Ga", "Ga", "Sb", "Sb", "Sb", "Ga", "Ga", "Ga", "Sb", "Sb", "Sb", "Ga", "Ga", "Ga", "Sb", "Sb", "Sb", "Ga", "Ga", "Ga", "Sb", "Sb", "Sb", "Ga", "Ga", "Ga", "Sb", "Ga", "Sb", "Sb", "Ga", "Ga", "Ga", "Ga", "Sb", "Sb", "Sb", "Ga", "Sb", "Sb", "Sb", "Ga", "Ga", "Ga", "Si", "Si", "Si", "Si", "Si", "Si", "Si", "Si", "W", "W", "W", "W", "W", "W", "W", "W", "Si", "Si", "Si", "Si", "Si", "Si", "Si", "Si", "Si", "Si", "Si", "Si", "Si", "Si", "Si", "Si", "W", "W", "W", "W", "W", "W", "W", "W", "Si", "Si", "Si", "Si", "Si", "Si", "Si", "Si", "Si", "Si", "Si", "Si", "Si", "Si", "Si", "Si", "W", "W", "W", "W", "W", "W", "W", "W", "Si", "Si", "Si", "Si", "Si", "Si", "Si", "Si"], "cartesian_positions_angstrom": [[-10.837, 2.063, -16.973], [-7.58, 2.071, -16.971], [-1.086, 2.071, -16.971], [-4.333, 2.085, -16.961], [-4.333, 5.142, -16.959], [-7.588, 5.13, -16.949], [-1.077, 5.13, -16.95], [-10.837, 5.123, -16.927], [-5.968, 0.541, -15.721], [-2.702, 0.54, -15.723], [-12.476, 0.537, -15.716], [-9.202, 0.536, -15.715], [-12.485, 3.576, -15.702], [-9.192, 3.575, -15.702], [-5.959, 3.628, -15.69], [-2.708, 3.628, -15.69], [-4.331, 2.07, -14.426], [-10.836, 2.046, -14.382], [-7.532, 2.09, -14.361], [-1.132, 2.086, -14.361], [-4.328, 5.152, -14.313], [-7.646, 5.14, -14.292], [-1.013, 5.141, -14.29], [-10.836, 5.019, -13.931], [-4.336, 0.025, -12.085], [-8.484, 5.957, -12.004], [-0.183, 5.956, -12.001], [-6.539, 1.617, -11.904], [-2.128, 1.616, -11.906], [-10.839, 1.357, -11.808], [-4.334, 4.674, -9.813], [-8.678, 4.574, -9.753], [-10.837, 3.051, -9.764], [0.012, 4.574, -9.751], [-2.177, 3.127, -9.729], [-6.49, 3.126, -9.726], [-4.334, 6.126, -7.597], [-8.669, 6.134, -7.597], [0.001, 6.136, -7.596], [-6.492, 1.535, -7.593], [-2.176, 1.536, -7.594], [-10.837, 1.53, -7.583], [0.0, 4.599, -5.42], [-8.672, 4.599, -5.42], [-4.336, 4.599, -5.42], [-10.84, 3.066, -5.42], [-6.504, 3.066, -5.42], [-2.168, 3.066, -5.42], [-10.84, 1.533, -3.252], [-6.504, 1.533, -3.252], [-2.168, 1.533, -3.252], [-8.672, 0.0, -3.252], [-4.336, 0.0, -3.252], [0.0, 0.0, -3.252], [-8.672, 4.599, -1.084], [-4.336, 4.599, -1.084], [0.0, 4.599, -1.084], [-6.504, 3.066, -1.084], [-2.168, 3.066, -1.084], [-10.84, 3.066, -1.084], [-6.504, 1.533, 1.084], [-2.168, 1.533, 1.084], [-10.84, 1.533, 1.084], [-4.336, 0.0, 1.084], [0.0, 0.0, 1.084], [-8.672, 0.0, 1.084], [-4.336, 4.599, 3.252], [0.0, 4.599, 3.252], [-8.672, 4.599, 3.252], [-2.168, 3.066, 3.252], [-10.84, 3.066, 3.252], [-6.504, 3.066, 3.252], [-2.168, 1.533, 5.42], [-10.84, 1.533, 5.42], [-6.504, 1.533, 5.42], [0.0, 0.0, 5.42], [-8.672, 0.0, 5.42], [-4.336, 0.0, 5.42], [-8.675, 4.59, 7.582], [-2.172, 3.071, 7.588], [-0.007, 4.601, 7.591], [-4.336, 4.602, 7.591], [-10.835, 3.056, 7.605], [-6.516, 3.057, 7.604], [-4.321, 0.092, 9.698], [-0.029, 0.089, 9.699], [-6.542, 1.477, 9.758], [-10.815, 1.474, 9.758], [-2.174, 1.645, 9.814], [-8.678, 6.009, 9.824], [-12.944, 4.72, 11.864], [-4.414, 4.725, 11.865], [-8.678, 4.277, 11.901], [-6.306, 2.886, 11.985], [-11.052, 2.882, 11.985], [-2.176, 3.196, 12.052], [-11.865, 2.218, 14.26], [-5.498, 2.22, 14.262], [-2.18, 2.243, 14.29], [-5.373, 5.305, 14.315], [-11.996, 5.304, 14.316], [-8.686, 5.265, 14.328], [-8.688, 2.244, 14.368], [-2.182, 5.3, 14.376], [-10.309, 0.684, 15.649], [-7.062, 0.686, 15.649], [-0.554, 0.719, 15.652], [-3.81, 0.72, 15.654], [-3.815, 3.764, 15.689], [-0.55, 3.763, 15.689], [-7.052, 3.767, 15.689], [-10.322, 3.766, 15.691], [-11.936, 2.223, 16.913], [-5.435, 2.225, 16.913], [-8.685, 2.222, 16.915], [-2.181, 5.31, 16.919], [-2.181, 2.235, 16.924], [-11.938, 5.308, 16.926], [-5.433, 5.308, 16.926], [-8.685, 5.298, 16.935], [-7.058, 3.763, 18.239], [-3.81, 3.769, 18.239], [-0.553, 3.768, 18.239], [-10.314, 3.763, 18.239], [-7.058, 0.701, 18.235], [-3.808, 0.705, 18.235], [-0.555, 0.704, 18.234], [-10.313, 0.701, 18.235], [-8.687, 2.233, 19.554], [-5.436, 2.235, 19.557], [-2.183, 2.236, 19.558], [-11.939, 2.234, 19.558], [-8.687, 5.302, 19.556], [-5.435, 5.304, 19.556], [-2.183, 5.304, 19.555], [-11.94, 5.303, 19.556], [-7.06, 3.768, 20.846], [-3.807, 3.769, 20.847], [-0.556, 3.768, 20.848], [-10.312, 3.768, 20.847], [-7.06, 0.702, 20.846], [-3.807, 0.702, 20.846], [-0.556, 0.701, 20.846], [-10.312, 0.701, 20.846], [-8.686, 2.235, 22.188], [-5.434, 2.236, 22.188], [-2.182, 2.234, 22.188], [-11.938, 2.234, 22.188], [-8.686, 5.302, 22.188], [-5.434, 5.302, 22.188], [-2.182, 5.3, 22.188], [-11.938, 5.3, 22.189], [-10.313, 0.703, 23.479], [-7.062, 0.706, 23.483], [-3.811, 0.704, 23.479], [-0.558, 0.7, 23.482], [-10.314, 3.768, 23.48], [-7.062, 3.771, 23.48], [-3.81, 3.769, 23.48], [-0.558, 3.766, 23.484], [-8.687, 2.242, 24.798], [-5.432, 2.242, 24.798], [-2.18, 2.237, 24.797], [-11.939, 2.237, 24.797], [-8.687, 5.302, 24.794], [-5.432, 5.302, 24.793], [-2.181, 5.292, 24.8], [-11.939, 5.292, 24.8]]}, "structure_relaxed_in_r2scan": {"lattice_angstrom": [[0.0, 6.132, 0.0], [-13.008, 0.0, 0.0], [-2.739, -1.375, 43.058]], "species": ["Si", "Si", "Si", "Si", "Si", "Si", "Si", "Si", "W", "W", "W", "W", "W", "W", "W", "W", "Si", "Si", "Si", "Si", "Si", "Si", "Si", "Sb", "Ga", "Ga", "Ga", "Sb", "Sb", "Sb", "Sb", "Sb", "Ga", "Sb", "Ga", "Ga", "Ga", "Ga", "Ga", "Sb", "Sb", "Sb", "Sb", "Sb", "Sb", "Ga", "Ga", "Ga", "Sb", "Sb", "Sb", "Ga", "Ga", "Ga", "Sb", "Sb", "Sb", "Ga", "Ga", "Ga", "Sb", "Sb", "Sb", "Ga", "Ga", "Ga", "Sb", "Sb", "Sb", "Ga", "Ga", "Ga", "Sb", "Sb", "Sb", "Ga", "Ga", "Ga", "Sb", "Ga", "Sb", "Sb", "Ga", "Ga", "Ga", "Ga", "Sb", "Sb", "Sb", "Ga", "Sb", "Sb", "Sb", "Ga", "Ga", "Ga", "Si", "Si", "Si", "Si", "Si", "Si", "Si", "Si", "W", "W", "W", "W", "W", "W", "W", "W", "Si", "Si", "Si", "Si", "Si", "Si", "Si", "Si", "Si", "Si", "Si", "Si", "Si", "Si", "Si", "Si", "W", "W", "W", "W", "W", "W", "W", "W", "Si", "Si", "Si", "Si", "Si", "Si", "Si", "Si", "Si", "Si", "Si", "Si", "Si", "Si", "Si", "Si", "W", "W", "W", "W", "W", "W", "W", "W", "Si", "Si", "Si", "Si", "Si", "Si", "Si", "Si"], "cartesian_positions_angstrom": [[-10.828, 2.079, -16.961], [-7.582, 2.064, -16.949], [-1.065, 2.063, -16.951], [-4.324, 2.107, -16.926], [-4.324, 5.155, -16.953], [-7.589, 5.152, -16.94], [-1.056, 5.153, -16.943], [-10.828, 5.127, -16.896], [-5.95, 0.551, -15.695], [-2.696, 0.549, -15.701], [-12.461, 0.548, -15.694], [-9.194, 0.548, -15.694], [-12.488, 3.57, -15.681], [-9.17, 3.571, -15.682], [-5.971, 3.662, -15.665], [-2.676, 3.664, -15.668], [-4.316, 2.159, -14.385], [-10.828, 2.058, -14.378], [-7.506, 2.073, -14.353], [-1.147, 2.07, -14.355], [-4.322, 5.146, -14.305], [-7.694, 5.163, -14.282], [-0.958, 5.166, -14.285], [-10.828, 4.843, -13.841], [-4.336, -0.079, -12.041], [-8.463, 5.93, -12.004], [-0.207, 5.937, -12.005], [-6.506, 1.612, -11.913], [-2.171, 1.618, -11.92], [-10.838, 1.386, -11.837], [-4.336, 4.639, -9.764], [-8.679, 4.581, -9.745], [-10.84, 3.063, -9.78], [0.007, 4.582, -9.747], [-2.174, 3.108, -9.712], [-6.498, 3.109, -9.711], [-4.336, 6.132, -7.582], [-8.678, 6.141, -7.59], [0.006, 6.14, -7.591], [-6.498, 1.526, -7.586], [-2.174, 1.526, -7.586], [-10.841, 1.544, -7.596], [0.0, 4.599, -5.42], [-8.672, 4.599, -5.42], [-4.336, 4.599, -5.42], [-10.84, 3.066, -5.42], [-6.504, 3.066, -5.42], [-2.168, 3.066, -5.42], [-10.84, 1.533, -3.252], [-6.504, 1.533, -3.252], [-2.168, 1.533, -3.252], [-8.672, 0.0, -3.252], [-4.336, 0.0, -3.252], [0.0, 0.0, -3.252], [-8.672, 4.599, -1.084], [-4.336, 4.599, -1.084], [0.0, 4.599, -1.084], [-6.504, 3.066, -1.084], [-2.168, 3.066, -1.084], [-10.84, 3.066, -1.084], [-6.504, 1.533, 1.084], [-2.168, 1.533, 1.084], [-10.84, 1.533, 1.084], [-4.336, 0.0, 1.084], [0.0, 0.0, 1.084], [-8.672, 0.0, 1.084], [-4.336, 4.599, 3.252], [0.0, 4.599, 3.252], [-8.672, 4.599, 3.252], [-2.168, 3.066, 3.252], [-10.84, 3.066, 3.252], [-6.504, 3.066, 3.252], [-2.168, 1.533, 5.42], [-10.84, 1.533, 5.42], [-6.504, 1.533, 5.42], [0.0, 0.0, 5.42], [-8.672, 0.0, 5.42], [-4.336, 0.0, 5.42], [-8.673, 4.601, 7.596], [-2.169, 3.076, 7.573], [0.002, 4.586, 7.58], [-4.339, 4.586, 7.58], [-10.823, 3.057, 7.603], [-6.522, 3.057, 7.603], [-4.321, 0.061, 9.681], [-0.017, 0.061, 9.68], [-6.532, 1.479, 9.763], [-10.814, 1.478, 9.762], [-2.169, 1.598, 9.754], [-8.672, 6.02, 9.842], [-13.007, 4.722, 11.88], [-4.335, 4.729, 11.886], [-8.673, 4.281, 11.918], [-6.25, 2.868, 11.989], [-11.096, 2.861, 11.992], [-2.17, 3.051, 12.002], [-11.837, 2.229, 14.268], [-5.531, 2.23, 14.27], [-2.184, 2.22, 14.287], [-5.321, 5.318, 14.32], [-12.05, 5.317, 14.319], [-8.688, 5.284, 14.338], [-8.693, 2.195, 14.379], [-2.189, 5.403, 14.316], [-10.328, 0.669, 15.636], [-7.047, 0.671, 15.636], [-0.538, 0.754, 15.653], [-3.828, 0.754, 15.656], [-3.81, 3.77, 15.673], [-0.56, 3.772, 15.669], [-7.048, 3.781, 15.67], [-10.328, 3.783, 15.673], [-11.934, 2.248, 16.916], [-5.443, 2.248, 16.918], [-8.688, 2.226, 16.906], [-2.184, 5.323, 16.897], [-2.184, 2.254, 16.934], [-11.943, 5.306, 16.926], [-5.435, 5.306, 16.925], [-8.687, 5.301, 16.938], [-7.062, 3.772, 18.247], [-3.81, 3.781, 18.249], [-0.558, 3.781, 18.248], [-10.315, 3.771, 18.247], [-7.06, 0.708, 18.243], [-3.811, 0.714, 18.249], [-0.558, 0.715, 18.248], [-10.316, 0.708, 18.244], [-8.688, 2.239, 19.556], [-5.44, 2.242, 19.552], [-2.184, 2.244, 19.545], [-11.938, 2.241, 19.552], [-8.687, 5.309, 19.542], [-5.436, 5.312, 19.552], [-2.184, 5.314, 19.556], [-11.942, 5.31, 19.551], [-7.064, 3.776, 20.844], [-3.81, 3.776, 20.844], [-0.558, 3.775, 20.847], [-10.313, 3.776, 20.844], [-7.063, 0.709, 20.848], [-3.813, 0.711, 20.847], [-0.558, 0.71, 20.845], [-10.311, 0.708, 20.846], [-8.69, 2.243, 22.188], [-5.436, 2.244, 22.19], [-2.185, 2.243, 22.19], [-11.938, 2.242, 22.189], [-8.688, 5.308, 22.191], [-5.434, 5.308, 22.191], [-2.184, 5.309, 22.188], [-11.942, 5.308, 22.191], [-10.314, 0.711, 23.48], [-7.063, 0.715, 23.48], [-3.81, 0.712, 23.479], [-0.559, 0.705, 23.485], [-10.315, 3.774, 23.48], [-7.064, 3.775, 23.491], [-3.809, 3.775, 23.48], [-0.558, 3.77, 23.482], [-8.692, 2.248, 24.789], [-5.433, 2.248, 24.788], [-2.184, 2.241, 24.786], [-11.939, 2.241, 24.786], [-8.687, 5.311, 24.784], [-5.437, 5.311, 24.783], [-2.181, 5.299, 24.79], [-11.944, 5.299, 24.791]]}}, {"contact_face": "(101)", "contact_strains_percent": [2.2, -4.0], "area_angstrom2": 106.4, "formula": "Ga52Sb52Si80W40", "electron_barrier_eV": 0.15, "hole_barrier_eV": 0.39, "interface_energy_J_per_m2": 1.78, "k_mesh": [4, 2, 1], "largest_force_eV_per_angstrom": 0.081, "relaxation_settled": true, "thickest_mixed_layer_angstrom": 0.0, "contact_atoms": 120, "contact_atoms_over_3.6_angstrom_from_the_semiconductors": 88, "structure_from_the_learned_potential": {"lattice_angstrom": [[8.672, 0.0, 0.0], [0.0, 12.264, 0.0], [-1.741, -1.167, 43.315]], "species": ["Si", "Si", "Si", "Si", "Si", "Si", "Si", "Si", "Si", "Si", "Si", "Si", "Si", "Si", "Si", "Si", "W", "W", "W", "W", "W", "W", "W", "W", "Si", "Si", "Si", "Si", "Si", "Si", "Si", "Si", "Ga", "Ga", "Ga", "Ga", "Sb", "Sb", "Sb", "Sb", "Sb", "Sb", "Sb", "Sb", "Ga", "Ga", "Ga", "Ga", "Ga", "Ga", "Sb", "Sb", "Ga", "Ga", "Sb", "Sb", "Sb", "Sb", "Sb", "Sb", "Ga", "Ga", "Ga", "Ga", "Sb", "Sb", "Sb", "Sb", "Ga", "Ga", "Ga", "Ga", "Sb", "Sb", "Sb", "Sb", "Ga", "Ga", "Ga", "Ga", "Sb", "Sb", "Sb", "Sb", "Ga", "Ga", "Ga", "Ga", "Sb", "Sb", "Sb", "Sb", "Ga", "Ga", "Ga", "Ga", "Sb", "Sb", "Sb", "Sb", "Ga", "Ga", "Ga", "Ga", "Ga", "Ga", "Sb", "Sb", "Sb", "Sb", "Ga", "Ga", "Ga", "Ga", "Sb", "Sb", "Ga", "Ga", "Sb", "Sb", "Sb", "Sb", "Sb", "Sb", "Ga", "Ga", "Ga", "Ga", "Sb", "Sb", "Sb", "Sb", "Ga", "Ga", "Ga", "Ga", "Si", "Si", "Si", "Si", "Si", "Si", "Si", "Si", "W", "W", "W", "W", "W", "W", "W", "W", "Si", "Si", "Si", "Si", "Si", "Si", "Si", "Si", "Si", "Si", "Si", "Si", "Si", "Si", "Si", "Si", "W", "W", "W", "W", "W", "W", "W", "W", "Si", "Si", "Si", "Si", "Si", "Si", "Si", "Si", "Si", "Si", "Si", "Si", "Si", "Si", "Si", "Si", "W", "W", "W", "W", "W", "W", "W", "W", "Si", "Si", "Si", "Si", "Si", "Si", "Si", "Si", "Si", "Si", "Si", "Si", "Si", "Si", "Si", "Si", "W", "W", "W", "W", "W", "W", "W", "W"], "cartesian_positions_angstrom": [[4.726, 3.106, -16.597], [0.39, 3.106, -16.597], [5.813, 0.036, -16.602], [1.477, 0.036, -16.602], [6.894, 9.234, -16.583], [2.558, 9.234, -16.583], [3.628, 6.187, -16.565], [7.964, 6.187, -16.565], [0.38, 10.132, -15.628], [4.716, 10.132, -15.628], [6.893, 3.939, -15.613], [2.557, 3.939, -15.613], [1.445, 7.093, -15.599], [5.781, 7.093, -15.599], [7.988, 0.92, -15.603], [3.652, 0.92, -15.603], [5.82, 1.788, -14.687], [1.484, 1.788, -14.687], [6.893, 10.984, -14.677], [2.557, 10.984, -14.677], [4.719, 4.873, -14.649], [0.383, 4.873, -14.649], [3.617, 7.951, -14.649], [7.953, 7.951, -14.649], [2.582, 5.73, -13.849], [6.918, 5.73, -13.849], [4.809, 11.922, -13.775], [0.473, 11.922, -13.775], [5.806, 8.912, -13.718], [1.47, 8.912, -13.718], [3.768, 2.739, -13.703], [8.104, 2.739, -13.703], [0.45, 5.804, -12.163], [4.786, 5.804, -12.163], [3.039, 11.531, -12.089], [7.375, 11.531, -12.089], [2.221, 1.748, -11.924], [6.557, 1.748, -11.924], [2.591, 7.548, -11.754], [6.927, 7.548, -11.754], [4.364, 10.747, -9.858], [0.028, 10.747, -9.858], [0.043, 4.64, -9.748], [4.379, 4.639, -9.748], [6.524, 3.154, -9.69], [2.188, 3.154, -9.69], [2.235, 9.219, -9.658], [6.571, 9.219, -9.658], [4.328, 12.253, -7.626], [8.664, 12.253, -7.626], [6.505, 1.521, -7.602], [2.169, 1.521, -7.602], [8.67, 6.138, -7.575], [4.334, 6.138, -7.575], [2.159, 7.645, -7.548], [6.494, 7.645, -7.548], [0.0, 10.731, -5.42], [0.0, 4.599, -5.42], [4.336, 10.731, -5.42], [4.336, 4.599, -5.42], [2.168, 3.066, -5.42], [2.168, 9.198, -5.42], [6.504, 3.066, -5.42], [6.504, 9.198, -5.42], [2.168, 1.533, -3.252], [2.168, 7.665, -3.252], [6.504, 1.533, -3.252], [6.504, 7.665, -3.252], [4.336, 6.132, -3.252], [4.336, 0.0, -3.252], [0.0, 6.132, -3.252], [0.0, 0.0, -3.252], [4.336, 4.599, -1.084], [4.336, 10.731, -1.084], [0.0, 4.599, -1.084], [0.0, 10.731, -1.084], [6.504, 9.198, -1.084], [6.504, 3.066, -1.084], [2.168, 9.198, -1.084], [2.168, 3.066, -1.084], [6.504, 7.665, 1.084], [6.504, 1.533, 1.084], [2.168, 7.665, 1.084], [2.168, 1.533, 1.084], [0.0, 0.0, 1.084], [0.0, 6.132, 1.084], [4.336, 0.0, 1.084], [4.336, 6.132, 1.084], [0.0, 10.731, 3.252], [0.0, 4.599, 3.252], [4.336, 10.731, 3.252], [4.336, 4.599, 3.252], [2.168, 3.066, 3.252], [2.168, 9.198, 3.252], [6.504, 3.066, 3.252], [6.504, 9.198, 3.252], [2.168, 1.533, 5.42], [2.168, 7.665, 5.42], [6.504, 1.533, 5.42], [6.504, 7.665, 5.42], [4.336, 6.132, 5.42], [4.336, 0.0, 5.42], [0.0, 6.132, 5.42], [0.0, 0.0, 5.42], [2.168, 9.221, 7.567], [6.504, 9.221, 7.567], [4.33, 4.571, 7.579], [8.666, 4.571, 7.579], [4.332, 10.751, 7.604], [8.668, 10.751, 7.604], [6.494, 3.036, 7.61], [2.158, 3.036, 7.61], [4.368, 6.162, 9.685], [0.032, 6.162, 9.684], [2.194, 7.661, 9.714], [6.531, 7.661, 9.715], [8.636, 12.265, 9.795], [4.3, 12.265, 9.795], [6.468, 1.525, 9.83], [2.132, 1.525, 9.83], [4.344, 4.619, 11.841], [0.008, 4.619, 11.841], [8.606, 10.626, 11.901], [4.269, 10.626, 11.901], [2.07, 9.134, 11.902], [6.406, 9.134, 11.902], [2.199, 3.1, 11.976], [6.535, 3.1, 11.976], [1.705, 7.574, 14.045], [6.041, 7.574, 14.046], [3.36, 1.83, 14.057], [7.696, 1.83, 14.057], [8.131, 5.813, 14.131], [3.795, 5.813, 14.131], [0.142, 11.695, 14.287], [4.478, 11.695, 14.287], [0.804, 4.426, 15.884], [5.14, 4.426, 15.884], [2.862, 10.593, 15.894], [7.198, 10.593, 15.894], [1.76, 1.37, 15.926], [6.096, 1.37, 15.926], [4.035, 7.57, 16.039], [8.371, 7.57, 16.039], [1.903, 8.458, 16.818], [6.239, 8.458, 16.818], [3.001, 5.375, 16.823], [7.337, 5.375, 16.823], [0.772, 11.526, 16.849], [5.108, 11.526, 16.849], [4.044, 2.346, 16.846], [8.38, 2.346, 16.846], [2.948, 0.141, 17.767], [7.284, 0.141, 17.767], [1.884, 3.204, 17.772], [6.22, 3.204, 17.772], [0.836, 6.219, 17.78], [5.172, 6.219, 17.78], [4.057, 9.388, 17.791], [8.393, 9.388, 17.791], [7.319, 7.138, 18.74], [2.983, 7.138, 18.74], [4.052, 4.083, 18.753], [8.388, 4.083, 18.753], [5.124, 1.02, 18.761], [0.788, 1.02, 18.761], [6.221, 10.22, 18.768], [1.885, 10.22, 18.768], [7.303, 1.905, 19.783], [2.966, 1.905, 19.783], [1.889, 4.967, 19.79], [6.225, 4.967, 19.79], [0.811, 8.033, 19.771], [5.147, 8.033, 19.771], [8.385, 11.105, 19.79], [4.049, 11.105, 19.79], [0.805, 2.796, 20.761], [5.141, 2.796, 20.761], [4.062, 5.856, 20.759], [8.398, 5.856, 20.759], [2.979, 8.918, 20.755], [7.315, 8.918, 20.755], [1.887, 11.997, 20.762], [6.223, 11.997, 20.762], [2.972, 3.656, 21.749], [7.308, 3.656, 21.749], [6.226, 6.72, 21.74], [1.89, 6.72, 21.74], [5.142, 9.786, 21.738], [0.806, 9.786, 21.738], [4.053, 0.596, 21.746], [8.389, 0.596, 21.746], [6.224, 1.483, 22.745], [1.888, 1.483, 22.745], [0.805, 4.547, 22.747], [5.141, 4.547, 22.747], [8.396, 7.61, 22.736], [4.06, 7.61, 22.736], [7.311, 10.677, 22.737], [2.975, 10.677, 22.737], [8.396, 2.372, 23.746], [4.06, 2.372, 23.746], [2.978, 5.435, 23.743], [7.314, 5.435, 23.743], [1.896, 8.498, 23.732], [6.232, 8.498, 23.732], [0.811, 11.564, 23.732], [5.147, 11.564, 23.732], [1.888, 3.239, 24.731], [6.224, 3.239, 24.731], [5.143, 6.298, 24.725], [0.807, 6.298, 24.725], [4.062, 9.359, 24.717], [8.398, 9.359, 24.717], [2.977, 0.161, 24.719], [7.313, 0.161, 24.719], [5.15, 1.054, 25.699], [0.814, 1.054, 25.699], [8.393, 4.127, 25.711], [4.057, 4.127, 25.711], [7.314, 7.189, 25.696], [2.978, 7.189, 25.696], [6.233, 10.251, 25.688], [1.897, 10.251, 25.688]]}, "structure_relaxed_in_r2scan": {"lattice_angstrom": [[8.672, 0.0, 0.0], [0.0, 12.264, 0.0], [-1.733, -1.146, 43.321]], "species": ["Si", "Si", "Si", "Si", "Si", "Si", "Si", "Si", "Si", "Si", "Si", "Si", "Si", "Si", "Si", "Si", "W", "W", "W", "W", "W", "W", "W", "W", "Si", "Si", "Si", "Si", "Si", "Si", "Si", "Si", "Ga", "Ga", "Ga", "Ga", "Sb", "Sb", "Sb", "Sb", "Sb", "Sb", "Sb", "Sb", "Ga", "Ga", "Ga", "Ga", "Ga", "Ga", "Sb", "Sb", "Ga", "Ga", "Sb", "Sb", "Sb", "Sb", "Sb", "Sb", "Ga", "Ga", "Ga", "Ga", "Sb", "Sb", "Sb", "Sb", "Ga", "Ga", "Ga", "Ga", "Sb", "Sb", "Sb", "Sb", "Ga", "Ga", "Ga", "Ga", "Sb", "Sb", "Sb", "Sb", "Ga", "Ga", "Ga", "Ga", "Sb", "Sb", "Sb", "Sb", "Ga", "Ga", "Ga", "Ga", "Sb", "Sb", "Sb", "Sb", "Ga", "Ga", "Ga", "Ga", "Ga", "Ga", "Sb", "Sb", "Sb", "Sb", "Ga", "Ga", "Ga", "Ga", "Sb", "Sb", "Ga", "Ga", "Sb", "Sb", "Sb", "Sb", "Sb", "Sb", "Ga", "Ga", "Ga", "Ga", "Sb", "Sb", "Sb", "Sb", "Ga", "Ga", "Ga", "Ga", "Si", "Si", "Si", "Si", "Si", "Si", "Si", "Si", "W", "W", "W", "W", "W", "W", "W", "W", "Si", "Si", "Si", "Si", "Si", "Si", "Si", "Si", "Si", "Si", "Si", "Si", "Si", "Si", "Si", "Si", "W", "W", "W", "W", "W", "W", "W", "W", "Si", "Si", "Si", "Si", "Si", "Si", "Si", "Si", "Si", "Si", "Si", "Si", "Si", "Si", "Si", "Si", "W", "W", "W", "W", "W", "W", "W", "W", "Si", "Si", "Si", "Si", "Si", "Si", "Si", "Si", "Si", "Si", "Si", "Si", "Si", "Si", "Si", "Si", "W", "W", "W", "W", "W", "W", "W", "W"], "cartesian_positions_angstrom": [[4.717, 3.077, -16.589], [0.381, 3.077, -16.589], [5.802, 0.024, -16.59], [1.466, 0.024, -16.59], [6.884, 9.204, -16.58], [2.548, 9.204, -16.58], [3.623, 6.165, -16.563], [7.959, 6.165, -16.563], [0.376, 10.132, -15.64], [4.712, 10.132, -15.64], [6.891, 3.897, -15.596], [2.555, 3.897, -15.596], [1.436, 7.066, -15.598], [5.772, 7.066, -15.598], [7.977, 0.905, -15.588], [3.641, 0.905, -15.588], [5.82, 1.774, -14.686], [1.484, 1.774, -14.686], [6.906, 10.965, -14.699], [2.57, 10.965, -14.699], [4.729, 4.859, -14.644], [0.393, 4.859, -14.644], [3.62, 7.937, -14.636], [7.956, 7.937, -14.636], [2.594, 5.722, -13.853], [6.93, 5.721, -13.853], [4.826, 11.902, -13.768], [0.49, 11.902, -13.768], [5.814, 8.91, -13.749], [1.477, 8.91, -13.749], [3.776, 2.724, -13.682], [8.112, 2.724, -13.682], [0.506, 5.806, -12.15], [4.842, 5.806, -12.15], [3.047, 11.657, -12.084], [7.383, 11.657, -12.084], [2.234, 1.842, -11.908], [6.57, 1.842, -11.908], [2.628, 7.575, -11.766], [6.964, 7.575, -11.766], [4.287, 10.735, -9.865], [-0.05, 10.735, -9.865], [0.089, 4.662, -9.745], [4.425, 4.662, -9.745], [6.574, 3.185, -9.649], [2.238, 3.185, -9.649], [2.157, 9.217, -9.626], [6.493, 9.217, -9.626], [4.336, 12.244, -7.638], [8.672, 12.244, -7.638], [6.516, 1.521, -7.596], [2.18, 1.521, -7.596], [8.657, 6.143, -7.572], [4.321, 6.143, -7.572], [2.14, 7.634, -7.532], [6.476, 7.634, -7.532], [0.0, 10.731, -5.42], [0.0, 4.599, -5.42], [4.336, 10.731, -5.42], [4.336, 4.599, -5.42], [2.168, 3.066, -5.42], [2.168, 9.198, -5.42], [6.504, 3.066, -5.42], [6.504, 9.198, -5.42], [2.168, 1.533, -3.252], [2.168, 7.665, -3.252], [6.504, 1.533, -3.252], [6.504, 7.665, -3.252], [4.336, 6.132, -3.252], [4.336, 0.0, -3.252], [0.0, 6.132, -3.252], [0.0, 0.0, -3.252], [4.336, 4.599, -1.084], [4.336, 10.731, -1.084], [0.0, 4.599, -1.084], [0.0, 10.731, -1.084], [6.504, 9.198, -1.084], [6.504, 3.066, -1.084], [2.168, 9.198, -1.084], [2.168, 3.066, -1.084], [6.504, 7.665, 1.084], [6.504, 1.533, 1.084], [2.168, 7.665, 1.084], [2.168, 1.533, 1.084], [0.0, 0.0, 1.084], [0.0, 6.132, 1.084], [4.336, 0.0, 1.084], [4.336, 6.132, 1.084], [0.0, 10.731, 3.252], [0.0, 4.599, 3.252], [4.336, 10.731, 3.252], [4.336, 4.599, 3.252], [2.168, 3.066, 3.252], [2.168, 9.198, 3.252], [6.504, 3.066, 3.252], [6.504, 9.198, 3.252], [2.168, 1.533, 5.42], [2.168, 7.665, 5.42], [6.504, 1.533, 5.42], [6.504, 7.665, 5.42], [4.336, 6.132, 5.42], [4.336, 0.0, 5.42], [0.0, 6.132, 5.42], [0.0, 0.0, 5.42], [2.175, 9.218, 7.576], [6.512, 9.218, 7.576], [4.329, 4.573, 7.578], [8.665, 4.573, 7.578], [4.338, 10.747, 7.597], [8.674, 10.747, 7.597], [6.491, 3.042, 7.612], [2.155, 3.042, 7.612], [4.385, 6.149, 9.702], [0.049, 6.149, 9.702], [2.209, 7.646, 9.707], [6.545, 7.646, 9.707], [8.623, 12.267, 9.782], [4.287, 12.267, 9.782], [6.457, 1.525, 9.809], [2.121, 1.525, 9.809], [4.351, 4.628, 11.869], [0.014, 4.628, 11.869], [8.613, 10.629, 11.87], [4.277, 10.629, 11.87], [2.072, 9.141, 11.874], [6.408, 9.141, 11.874], [2.212, 3.093, 11.964], [6.548, 3.093, 11.964], [1.689, 7.605, 14.033], [6.026, 7.605, 14.033], [3.344, 1.821, 14.04], [7.68, 1.821, 14.04], [8.078, 5.833, 14.144], [3.742, 5.833, 14.144], [0.121, 11.674, 14.256], [4.457, 11.674, 14.256], [0.806, 4.396, 15.904], [5.142, 4.396, 15.904], [2.844, 10.591, 15.88], [7.18, 10.591, 15.88], [1.753, 1.391, 15.921], [6.089, 1.391, 15.921], [4.001, 7.577, 16.042], [8.337, 7.577, 16.042], [1.876, 8.454, 16.829], [6.212, 8.454, 16.829], [2.991, 5.367, 16.817], [7.327, 5.367, 16.817], [0.755, 11.523, 16.853], [5.091, 11.523, 16.853], [4.033, 2.348, 16.854], [8.369, 2.348, 16.854], [2.941, 0.147, 17.751], [7.277, 0.147, 17.751], [1.89, 3.189, 17.793], [6.227, 3.189, 17.793], [0.838, 6.235, 17.775], [5.174, 6.235, 17.775], [4.047, 9.4, 17.783], [8.383, 9.4, 17.783], [7.321, 7.15, 18.74], [2.985, 7.15, 18.74], [4.062, 4.094, 18.747], [8.398, 4.094, 18.747], [5.128, 1.018, 18.754], [0.792, 1.018, 18.754], [6.22, 10.232, 18.756], [1.884, 10.232, 18.756], [7.31, 1.911, 19.784], [2.974, 1.911, 19.784], [1.896, 4.978, 19.783], [6.232, 4.978, 19.783], [0.816, 8.042, 19.766], [5.152, 8.042, 19.766], [8.389, 11.111, 19.786], [4.052, 11.111, 19.786], [0.813, 2.798, 20.765], [5.149, 2.798, 20.765], [4.07, 5.861, 20.765], [8.406, 5.861, 20.765], [2.986, 8.927, 20.758], [7.322, 8.927, 20.758], [1.892, 12.0, 20.763], [6.228, 12.0, 20.763], [2.977, 3.659, 21.744], [7.313, 3.659, 21.744], [6.23, 6.729, 21.736], [1.894, 6.729, 21.736], [5.144, 9.793, 21.733], [0.808, 9.793, 21.733], [4.056, 0.596, 21.746], [8.392, 0.596, 21.746], [6.227, 1.484, 22.749], [1.891, 1.484, 22.749], [0.809, 4.547, 22.75], [5.145, 4.547, 22.75], [8.399, 7.611, 22.741], [4.063, 7.611, 22.741], [7.312, 10.679, 22.741], [2.976, 10.679, 22.741], [8.396, 2.37, 23.756], [4.06, 2.37, 23.756], [2.979, 5.43, 23.756], [7.315, 5.43, 23.756], [1.895, 8.498, 23.747], [6.231, 8.498, 23.747], [0.81, 11.566, 23.743], [5.146, 11.566, 23.743], [1.884, 3.234, 24.739], [6.22, 3.234, 24.739], [5.14, 6.297, 24.726], [0.804, 6.297, 24.726], [4.058, 9.36, 24.721], [8.394, 9.36, 24.721], [2.97, 0.162, 24.725], [7.307, 0.162, 24.725], [5.147, 1.051, 25.709], [0.81, 1.051, 25.709], [8.393, 4.118, 25.73], [4.057, 4.118, 25.73], [7.313, 7.179, 25.71], [2.977, 7.179, 25.71], [6.232, 10.246, 25.695], [1.896, 10.246, 25.695]]}}, {"contact_face": "(112)", "contact_strains_percent": [1.6, -4.3], "area_angstrom2": 79.8, "formula": "Ga36Sb36Si46W24", "electron_barrier_eV": 0.35, "hole_barrier_eV": 0.19, "interface_energy_J_per_m2": 1.79, "rough_electron_barriers_at_the_semiconductors_upper_and_lower_faces_from_the_field_in_its_middle_eV": [0.4, 0.29], "k_mesh": [4, 2, 1], "largest_force_eV_per_angstrom": 0.056, "relaxation_settled": true, "thickest_mixed_layer_angstrom": 0.0, "contact_atoms": 70, "contact_atoms_over_3.6_angstrom_from_the_semiconductors": 39, "structure_from_the_learned_potential": {"lattice_angstrom": [[0.0, 6.132, 0.0], [-13.008, 0.0, 0.0], [-5.35, 1.881, 37.772]], "species": ["Si", "Si", "Si", "Si", "W", "W", "W", "W", "Si", "Si", "Si", "Si", "Si", "Si", "Si", "Si", "W", "W", "W", "W", "Si", "Si", "Si", "Ga", "Ga", "Sb", "Sb", "Sb", "Ga", "Sb", "Sb", "Ga", "Ga", "Ga", "Sb", "Ga", "Sb", "Sb", "Ga", "Sb", "Ga", "Sb", "Sb", "Sb", "Ga", "Ga", "Ga", "Sb", "Sb", "Sb", "Ga", "Ga", "Ga", "Sb", "Sb", "Sb", "Ga", "Ga", "Ga", "Sb", "Sb", "Sb", "Ga", "Ga", "Ga", "Sb", "Sb", "Sb", "Ga", "Ga", "Ga", "Sb", "Sb", "Sb", "Ga", "Ga", "Ga", "Sb", "Sb", "Ga", "Ga", "Ga", "Sb", "Ga", "Ga", "Sb", "Ga", "Sb", "Sb", "Sb", "Sb", "Sb", "Ga", "Ga", "Ga", "Si", "Si", "Si", "W", "W", "W", "W", "Si", "Si", "Si", "Si", "Si", "Si", "Si", "Si", "W", "W", "W", "W", "Si", "Si", "Si", "Si", "Si", "Si", "Si", "Si", "W", "W", "W", "W", "Si", "Si", "Si", "Si", "Si", "Si", "Si", "Si", "W", "W", "W", "W", "Si", "Si", "Si", "Si"], "cartesian_positions_angstrom": [[-9.89, 3.731, -16.563], [-6.617, 0.669, -16.529], [-0.136, 0.671, -16.53], [-3.361, 3.738, -16.483], [-2.555, 1.426, -15.94], [-12.331, 4.491, -15.93], [-9.063, 1.412, -15.918], [-5.798, 4.481, -15.883], [-11.51, 2.179, -15.252], [-8.252, 5.235, -15.243], [-4.938, 2.166, -15.164], [-1.724, 5.287, -15.134], [-4.165, 6.009, -14.628], [-7.446, 2.947, -14.597], [-10.671, 6.021, -14.6], [-0.967, 2.928, -14.568], [-9.866, 3.7, -14.049], [-6.616, 0.639, -13.982], [-0.037, 0.67, -13.955], [-3.36, 3.721, -13.87], [-5.834, 4.507, -13.312], [-12.099, 4.532, -13.328], [-8.893, 1.496, -13.287], [-8.4, 5.166, -12.464], [-1.38, 4.934, -12.396], [-11.266, 1.933, -12.18], [-2.09, 1.737, -12.162], [-5.469, 2.228, -12.057], [-3.94, 5.823, -12.018], [-0.077, 4.7, -9.853], [-8.666, 4.568, -9.848], [-10.934, 3.119, -9.759], [-2.08, 3.009, -9.704], [-6.422, 3.175, -9.675], [-4.23, 4.649, -9.638], [-8.681, 6.118, -7.64], [-10.86, 1.531, -7.62], [-6.501, 1.525, -7.608], [-0.018, 6.115, -7.599], [-2.15, 1.525, -7.543], [-4.311, 0.053, -7.523], [0.0, 4.599, -5.42], [-8.672, 4.599, -5.42], [-4.336, 4.599, -5.42], [-10.84, 3.066, -5.42], [-6.504, 3.066, -5.42], [-2.168, 3.066, -5.42], [-10.84, 1.533, -3.252], [-6.504, 1.533, -3.252], [-2.168, 1.533, -3.252], [-8.672, 0.0, -3.252], [-4.336, 0.0, -3.252], [0.0, 0.0, -3.252], [-8.672, 4.599, -1.084], [-4.336, 4.599, -1.084], [0.0, 4.599, -1.084], [-6.504, 3.066, -1.084], [-2.168, 3.066, -1.084], [-10.84, 3.066, -1.084], [-6.504, 1.533, 1.084], [-2.168, 1.533, 1.084], [-10.84, 1.533, 1.084], [-4.336, 0.0, 1.084], [0.0, 0.0, 1.084], [-8.672, 0.0, 1.084], [-4.336, 4.599, 3.252], [0.0, 4.599, 3.252], [-8.672, 4.599, 3.252], [-2.168, 3.066, 3.252], [-10.84, 3.066, 3.252], [-6.504, 3.066, 3.252], [-2.168, 1.533, 5.42], [-10.84, 1.533, 5.42], [-6.504, 1.533, 5.42], [0.0, 0.0, 5.42], [-8.672, 0.0, 5.42], [-4.336, 0.0, 5.42], [-8.677, 4.571, 7.515], [-4.336, 4.55, 7.51], [-6.506, 3.062, 7.582], [-2.162, 3.036, 7.65], [-10.84, 3.036, 7.654], [-13.003, 4.606, 7.657], [-8.642, 0.101, 9.542], [-4.395, 0.019, 9.559], [-6.51, 1.637, 9.811], [-0.02, 0.046, 9.83], [-2.254, 1.515, 9.87], [-10.794, 1.565, 9.921], [-7.814, 4.409, 11.425], [-5.022, 4.832, 11.794], [-12.815, 5.029, 12.312], [-9.838, 2.057, 12.493], [-2.995, 2.068, 12.494], [-5.848, 2.223, 12.59], [-12.223, 2.511, 13.392], [-8.928, 5.78, 13.406], [-2.321, 5.651, 13.421], [-8.035, 3.358, 14.008], [-4.634, 0.307, 14.033], [-11.255, 0.31, 14.125], [-1.448, 3.409, 14.13], [-7.066, 1.094, 14.554], [-10.4, 4.129, 14.603], [-0.662, 1.081, 14.682], [-3.86, 4.154, 14.695], [-6.33, 4.881, 15.142], [-3.099, 1.871, 15.29], [-9.566, 1.856, 15.313], [-12.818, 4.929, 15.365], [-8.754, 5.664, 15.984], [-12.007, 2.612, 16.024], [-5.512, 2.606, 16.004], [-2.247, 5.686, 16.025], [-4.7, 0.286, 16.592], [-7.915, 3.359, 16.598], [-1.436, 3.36, 16.646], [-11.179, 0.294, 16.648], [-10.367, 4.12, 17.282], [-7.133, 1.047, 17.257], [-3.891, 4.123, 17.288], [-0.62, 1.062, 17.304], [-6.314, 4.884, 17.934], [-3.059, 1.815, 17.953], [-12.81, 4.882, 17.971], [-9.554, 1.812, 17.956], [-11.972, 2.576, 18.614], [-8.723, 5.635, 18.602], [-5.494, 2.567, 18.57], [-2.23, 5.642, 18.604], [-7.923, 3.337, 19.272], [-4.692, 0.27, 19.244], [-1.43, 3.33, 19.258], [-11.173, 0.265, 19.269], [-3.86, 4.095, 19.899], [-0.593, 1.028, 19.916], [-10.356, 4.095, 19.928], [-7.108, 1.025, 19.918], [-9.52, 1.778, 20.561], [-6.286, 4.852, 20.568], [-3.043, 1.783, 20.561], [-12.778, 4.848, 20.574]]}, "structure_relaxed_in_r2scan": {"lattice_angstrom": [[0.0, 6.132, 0.0], [-13.008, 0.0, 0.0], [-5.355, 1.853, 37.754]], "species": ["Si", "Si", "Si", "Si", "W", "W", "W", "W", "Si", "Si", "Si", "Si", "Si", "Si", "Si", "Si", "W", "W", "W", "W", "Si", "Si", "Si", "Ga", "Ga", "Sb", "Sb", "Sb", "Ga", "Sb", "Sb", "Ga", "Ga", "Ga", "Sb", "Ga", "Sb", "Sb", "Ga", "Sb", "Ga", "Sb", "Sb", "Sb", "Ga", "Ga", "Ga", "Sb", "Sb", "Sb", "Ga", "Ga", "Ga", "Sb", "Sb", "Sb", "Ga", "Ga", "Ga", "Sb", "Sb", "Sb", "Ga", "Ga", "Ga", "Sb", "Sb", "Sb", "Ga", "Ga", "Ga", "Sb", "Sb", "Sb", "Ga", "Ga", "Ga", "Sb", "Sb", "Ga", "Ga", "Ga", "Sb", "Ga", "Ga", "Sb", "Ga", "Sb", "Sb", "Sb", "Sb", "Sb", "Ga", "Ga", "Ga", "Si", "Si", "Si", "W", "W", "W", "W", "Si", "Si", "Si", "Si", "Si", "Si", "Si", "Si", "W", "W", "W", "W", "Si", "Si", "Si", "Si", "Si", "Si", "Si", "Si", "W", "W", "W", "W", "Si", "Si", "Si", "Si", "Si", "Si", "Si", "Si", "W", "W", "W", "W", "Si", "Si", "Si", "Si"], "cartesian_positions_angstrom": [[-9.868, 3.754, -16.546], [-6.59, 0.69, -16.509], [-0.119, 0.7, -16.52], [-3.332, 3.763, -16.472], [-2.526, 1.451, -15.92], [-12.311, 4.514, -15.918], [-9.035, 1.424, -15.887], [-5.763, 4.494, -15.833], [-11.489, 2.197, -15.237], [-8.226, 5.252, -15.218], [-4.906, 2.175, -15.141], [-1.709, 5.314, -15.118], [-4.137, 6.026, -14.598], [-7.424, 2.958, -14.497], [-10.654, 6.036, -14.525], [-0.909, 2.952, -14.525], [-9.84, 3.712, -14.055], [-6.604, 0.635, -13.987], [-0.028, 0.671, -13.961], [-3.352, 3.736, -13.875], [-5.819, 4.522, -13.282], [-12.118, 4.503, -13.365], [-8.926, 1.475, -13.295], [-8.404, 5.216, -12.47], [-1.317, 4.918, -12.435], [-11.279, 1.96, -12.199], [-2.18, 1.696, -12.14], [-5.52, 2.23, -12.082], [-3.839, 5.667, -11.975], [-0.139, 4.654, -9.862], [-8.677, 4.602, -9.871], [-10.93, 3.138, -9.774], [-2.131, 2.939, -9.696], [-6.437, 3.172, -9.679], [-4.252, 4.625, -9.582], [-8.694, 6.112, -7.638], [-10.869, 1.535, -7.635], [-6.521, 1.522, -7.606], [-0.023, 6.103, -7.615], [-2.158, 1.504, -7.519], [-4.33, 0.064, -7.498], [0.0, 4.599, -5.42], [-8.672, 4.599, -5.42], [-4.336, 4.599, -5.42], [-10.84, 3.066, -5.42], [-6.504, 3.066, -5.42], [-2.168, 3.066, -5.42], [-10.84, 1.533, -3.252], [-6.504, 1.533, -3.252], [-2.168, 1.533, -3.252], [-8.672, 0.0, -3.252], [-4.336, 0.0, -3.252], [0.0, 0.0, -3.252], [-8.672, 4.599, -1.084], [-4.336, 4.599, -1.084], [0.0, 4.599, -1.084], [-6.504, 3.066, -1.084], [-2.168, 3.066, -1.084], [-10.84, 3.066, -1.084], [-6.504, 1.533, 1.084], [-2.168, 1.533, 1.084], [-10.84, 1.533, 1.084], [-4.336, 0.0, 1.084], [0.0, 0.0, 1.084], [-8.672, 0.0, 1.084], [-4.336, 4.599, 3.252], [0.0, 4.599, 3.252], [-8.672, 4.599, 3.252], [-2.168, 3.066, 3.252], [-10.84, 3.066, 3.252], [-6.504, 3.066, 3.252], [-2.168, 1.533, 5.42], [-10.84, 1.533, 5.42], [-6.504, 1.533, 5.42], [0.0, 0.0, 5.42], [-8.672, 0.0, 5.42], [-4.336, 0.0, 5.42], [-8.661, 4.559, 7.511], [-4.32, 4.543, 7.509], [-6.49, 3.057, 7.58], [-2.149, 3.026, 7.662], [-10.832, 3.042, 7.65], [-12.999, 4.606, 7.651], [-8.607, 0.111, 9.511], [-4.368, 0.03, 9.535], [-6.465, 1.641, 9.813], [-0.011, 0.063, 9.804], [-2.252, 1.541, 9.913], [-10.764, 1.567, 9.916], [-7.826, 4.505, 11.485], [-5.025, 4.889, 11.79], [-12.86, 5.107, 12.336], [-9.876, 2.075, 12.492], [-3.036, 2.084, 12.533], [-5.851, 2.294, 12.577], [-12.196, 2.588, 13.437], [-8.941, 5.87, 13.399], [-2.338, 5.673, 13.414], [-8.063, 3.37, 14.012], [-4.645, 0.346, 14.04], [-11.27, 0.351, 14.151], [-1.475, 3.436, 14.136], [-7.092, 1.126, 14.534], [-10.422, 4.161, 14.536], [-0.689, 1.101, 14.573], [-3.886, 4.183, 14.682], [-6.345, 4.871, 15.091], [-3.119, 1.884, 15.277], [-9.588, 1.873, 15.305], [-12.839, 4.948, 15.351], [-8.772, 5.674, 15.946], [-12.022, 2.632, 16.003], [-5.519, 2.612, 16.005], [-2.265, 5.704, 15.992], [-4.718, 0.289, 16.581], [-7.926, 3.364, 16.591], [-1.454, 3.371, 16.635], [-11.187, 0.306, 16.647], [-10.371, 4.124, 17.261], [-7.143, 1.05, 17.224], [-3.893, 4.131, 17.277], [-0.623, 1.066, 17.271], [-6.315, 4.886, 17.928], [-3.049, 1.82, 17.953], [-12.807, 4.892, 17.975], [-9.561, 1.823, 17.958], [-11.972, 2.584, 18.604], [-8.715, 5.646, 18.594], [-5.49, 2.563, 18.56], [-2.228, 5.646, 18.591], [-7.916, 3.346, 19.277], [-4.683, 0.263, 19.238], [-1.426, 3.326, 19.254], [-11.165, 0.266, 19.274], [-3.842, 4.085, 19.881], [-0.582, 1.018, 19.896], [-10.352, 4.093, 19.917], [-7.097, 1.021, 19.901], [-9.51, 1.778, 20.565], [-6.271, 4.855, 20.578], [-3.029, 1.784, 20.567], [-12.764, 4.846, 20.59]]}}, {"contact_face": "(101)", "contact_strains_percent": [2.8, -4.5], "area_angstrom2": 53.2, "formula": "Ga24Sb24Si38W20", "electron_barrier_eV": 0.12, "hole_barrier_eV": 0.41, "interface_energy_J_per_m2": 1.85, "k_mesh": [4, 4, 1], "largest_force_eV_per_angstrom": 0.076, "relaxation_settled": true, "thickest_mixed_layer_angstrom": 0.0, "contact_atoms": 58, "contact_atoms_over_3.6_angstrom_from_the_semiconductors": 38, "structure_from_the_learned_potential": {"lattice_angstrom": [[0.0, 6.132, 0.0], [-8.672, 0.0, 0.0], [-1.528, -1.574, 40.77]], "species": ["Si", "Si", "Si", "Si", "Si", "Si", "Si", "Si", "W", "W", "W", "W", "Si", "Si", "Si", "Sb", "Ga", "Ga", "Sb", "Ga", "Sb", "Sb", "Ga", "Sb", "Ga", "Sb", "Ga", "Sb", "Sb", "Ga", "Ga", "Sb", "Sb", "Ga", "Ga", "Sb", "Sb", "Ga", "Ga", "Sb", "Sb", "Ga", "Ga", "Sb", "Sb", "Ga", "Ga", "Sb", "Sb", "Ga", "Ga", "Sb", "Ga", "Ga", "Sb", "Ga", "Sb", "Sb", "Ga", "Sb", "Ga", "Ga", "Sb", "Si", "Si", "Si", "W", "W", "W", "W", "Si", "Si", "Si", "Si", "Si", "Si", "Si", "Si", "W", "W", "W", "W", "Si", "Si", "Si", "Si", "Si", "Si", "Si", "Si", "W", "W", "W", "W", "Si", "Si", "Si", "Si", "Si", "Si", "Si", "Si", "W", "W", "W", "W"], "cartesian_positions_angstrom": [[-1.245, 3.777, -16.4], [-1.251, 0.747, -16.395], [-5.608, 5.325, -16.388], [-5.602, 2.258, -16.386], [-3.133, 5.307, -15.469], [-3.13, 2.268, -15.373], [-7.471, 0.754, -15.359], [-7.468, 3.772, -15.357], [-0.68, 5.33, -14.501], [-4.966, 3.802, -14.486], [-4.969, 0.708, -14.47], [-0.696, 2.275, -14.437], [-2.555, 0.647, -13.516], [-2.478, 3.881, -13.486], [-6.794, 5.345, -13.452], [-6.587, 2.29, -12.794], [-4.343, 5.296, -12.331], [-0.165, 5.567, -11.955], [-1.387, 1.83, -11.64], [-6.477, 2.937, -10.009], [-4.407, 4.623, -9.781], [-8.601, 4.512, -9.596], [-2.217, 3.204, -9.547], [-6.484, 1.58, -7.671], [-4.371, 6.145, -7.576], [-2.178, 1.496, -7.554], [-8.622, 0.05, -7.544], [-4.336, 4.599, -5.42], [0.0, 4.599, -5.42], [-2.168, 3.066, -5.42], [-6.504, 3.066, -5.42], [-2.168, 1.533, -3.252], [-6.504, 1.533, -3.252], [0.0, 0.0, -3.252], [-4.336, 0.0, -3.252], [0.0, 4.599, -1.084], [-4.336, 4.599, -1.084], [-6.504, 3.066, -1.084], [-2.168, 3.066, -1.084], [-6.504, 1.533, 1.084], [-2.168, 1.533, 1.084], [-4.336, 0.0, 1.084], [0.0, 0.0, 1.084], [-4.336, 4.599, 3.252], [0.0, 4.599, 3.252], [-2.168, 3.066, 3.252], [-6.504, 3.066, 3.252], [-2.168, 1.533, 5.42], [-6.504, 1.533, 5.42], [0.0, 0.0, 5.42], [-4.336, 0.0, 5.42], [-8.66, 4.558, 7.553], [-2.216, 3.114, 7.546], [-6.465, 3.077, 7.577], [-4.355, 4.645, 7.67], [-8.625, 0.141, 9.541], [-2.244, 1.438, 9.597], [-6.431, 1.549, 9.782], [-4.367, 5.992, 10.011], [-0.744, 4.882, 11.643], [-2.004, 2.489, 11.957], [-6.497, 2.204, 12.332], [-4.249, 5.32, 12.786], [-4.04, 2.244, 13.461], [-8.361, 0.772, 13.476], [-8.282, 3.672, 13.522], [-1.471, 5.301, 14.439], [-5.867, 3.737, 14.471], [-5.868, 0.699, 14.484], [-1.484, 2.227, 14.5], [-3.366, 0.667, 15.355], [-3.364, 3.781, 15.36], [-7.703, 5.297, 15.37], [-7.701, 2.2, 15.466], [-5.236, 5.287, 16.384], [-5.23, 2.222, 16.386], [-0.914, 3.776, 16.393], [-0.92, 0.673, 16.4], [-7.093, 0.686, 17.422], [-2.763, 2.224, 17.402], [-7.093, 3.756, 17.413], [-2.76, 5.289, 17.409], [-4.608, 0.688, 18.384], [-0.274, 2.222, 18.391], [-4.608, 3.754, 18.382], [-0.271, 5.286, 18.394], [-2.168, 0.69, 19.383], [-6.5, 2.222, 19.387], [-2.168, 3.754, 19.383], [-6.499, 5.285, 19.388], [-8.351, 0.689, 20.39], [-4.015, 2.222, 20.383], [-8.352, 3.755, 20.388], [-4.016, 5.287, 20.383], [-5.866, 0.685, 21.381], [-1.525, 2.221, 21.386], [-5.865, 3.752, 21.383], [-1.524, 5.286, 21.387], [-3.422, 0.687, 22.375], [-7.757, 2.221, 22.386], [-3.419, 3.754, 22.378], [-7.757, 5.287, 22.387], [-0.934, 0.689, 23.364], [-5.272, 2.217, 23.348], [-0.93, 3.756, 23.369], [-5.273, 5.287, 23.357]]}, "structure_relaxed_in_r2scan": {"lattice_angstrom": [[0.0, 6.132, 0.0], [-8.672, 0.0, 0.0], [-1.625, -1.56, 40.77]], "species": ["Si", "Si", "Si", "Si", "Si", "Si", "Si", "Si", "W", "W", "W", "W", "Si", "Si", "Si", "Sb", "Ga", "Ga", "Sb", "Ga", "Sb", "Sb", "Ga", "Sb", "Ga", "Sb", "Ga", "Sb", "Sb", "Ga", "Ga", "Sb", "Sb", "Ga", "Ga", "Sb", "Sb", "Ga", "Ga", "Sb", "Sb", "Ga", "Ga", "Sb", "Sb", "Ga", "Ga", "Sb", "Sb", "Ga", "Ga", "Sb", "Ga", "Ga", "Sb", "Ga", "Sb", "Sb", "Ga", "Sb", "Ga", "Ga", "Sb", "Si", "Si", "Si", "W", "W", "W", "W", "Si", "Si", "Si", "Si", "Si", "Si", "Si", "Si", "W", "W", "W", "W", "Si", "Si", "Si", "Si", "Si", "Si", "Si", "Si", "W", "W", "W", "W", "Si", "Si", "Si", "Si", "Si", "Si", "Si", "Si", "W", "W", "W", "W"], "cartesian_positions_angstrom": [[-1.214, 3.748, -16.388], [-1.212, 0.747, -16.378], [-5.552, 5.317, -16.363], [-5.567, 2.246, -16.359], [-3.108, 5.294, -15.429], [-3.094, 2.245, -15.312], [-7.44, 0.72, -15.321], [-7.432, 3.774, -15.319], [-0.639, 5.311, -14.499], [-4.919, 3.766, -14.448], [-4.925, 0.7, -14.413], [-0.641, 2.269, -14.357], [-2.486, 0.599, -13.482], [-2.419, 3.89, -13.448], [-6.719, 5.301, -13.412], [-6.618, 2.271, -12.805], [-4.312, 5.335, -12.301], [-0.091, 5.598, -11.953], [-1.419, 1.834, -11.579], [-6.545, 2.906, -10.033], [-4.5, 4.642, -9.789], [-8.645, 4.525, -9.593], [-2.292, 3.25, -9.545], [-6.496, 1.592, -7.656], [-4.402, 6.15, -7.574], [-2.203, 1.504, -7.562], [-8.63, 0.064, -7.547], [-4.336, 4.599, -5.42], [0.0, 4.599, -5.42], [-2.168, 3.066, -5.42], [-6.504, 3.066, -5.42], [-2.168, 1.533, -3.252], [-6.504, 1.533, -3.252], [0.0, 0.0, -3.252], [-4.336, 0.0, -3.252], [0.0, 4.599, -1.084], [-4.336, 4.599, -1.084], [-6.504, 3.066, -1.084], [-2.168, 3.066, -1.084], [-6.504, 1.533, 1.084], [-2.168, 1.533, 1.084], [-4.336, 0.0, 1.084], [0.0, 0.0, 1.084], [-4.336, 4.599, 3.252], [0.0, 4.599, 3.252], [-2.168, 3.066, 3.252], [-6.504, 3.066, 3.252], [-2.168, 1.533, 5.42], [-6.504, 1.533, 5.42], [0.0, 0.0, 5.42], [-4.336, 0.0, 5.42], [-8.63, 4.566, 7.562], [-2.201, 3.123, 7.552], [-6.43, 3.079, 7.577], [-4.335, 4.652, 7.654], [-8.535, 0.176, 9.546], [-2.182, 1.449, 9.599], [-6.323, 1.564, 9.79], [-4.28, 5.957, 10.035], [-0.705, 4.878, 11.584], [-2.045, 2.518, 11.959], [-6.488, 2.244, 12.308], [-4.187, 5.31, 12.805], [-4.082, 2.209, 13.418], [-8.381, 0.796, 13.453], [-8.312, 3.639, 13.488], [-1.485, 5.309, 14.364], [-5.874, 3.74, 14.419], [-5.879, 0.674, 14.454], [-1.488, 2.219, 14.503], [-3.366, 0.681, 15.324], [-3.358, 3.759, 15.326], [-7.705, 5.285, 15.318], [-7.69, 2.201, 15.435], [-5.229, 5.286, 16.365], [-5.244, 2.224, 16.369], [-0.912, 3.786, 16.384], [-0.91, 0.655, 16.393], [-7.097, 0.678, 17.396], [-2.766, 2.223, 17.368], [-7.096, 3.762, 17.388], [-2.77, 5.285, 17.385], [-4.619, 0.69, 18.377], [-0.281, 2.221, 18.388], [-4.621, 3.751, 18.381], [-0.28, 5.288, 18.398], [-2.185, 0.69, 19.381], [-6.522, 2.22, 19.381], [-2.184, 3.754, 19.381], [-6.52, 5.285, 19.39], [-8.378, 0.689, 20.396], [-4.037, 2.222, 20.382], [-8.38, 3.754, 20.392], [-4.04, 5.286, 20.382], [-5.898, 0.686, 21.386], [-1.561, 2.223, 21.394], [-5.895, 3.752, 21.394], [-1.561, 5.287, 21.396], [-3.466, 0.688, 22.378], [-7.799, 2.222, 22.397], [-3.464, 3.755, 22.387], [-7.797, 5.284, 22.396], [-0.978, 0.686, 23.392], [-5.322, 2.211, 23.379], [-0.981, 3.756, 23.406], [-5.323, 5.295, 23.388]]}}], "notes_on_the_results": {"notes": ["at electron barriers under 0.20 eV the Fermi level is inside r²SCAN's own conduction band, whose electrons may hold the barrier up", "the search could add or remove atoms at the chemical potentials given, as if from a reservoir, and the interface energy includes what that gained; had the two crystals been their only source, with pure elements left over, the same cells would give 1.93 J/m², or less if those elements reacted in turn", "the calculated gap is 0.2 to 0.4 eV narrower than the measured one"]}, "run_times": ["structure search with the learned potential PET-MAD, 7 runs (106 to 224 atoms): 596 to 1,322 s each on 16 vCPUs (AMD EPYC).", "r²SCAN relaxation in our DFT code, 3 runs (106 to 168 atoms): 96 to 492 s each on 16 vCPUs (AMD EPYC, Intel Xeon).", "r²SCAN single point in our DFT code (168 atoms): 784 s on 16 vCPUs (AMD EPYC).", "r²SCAN relaxation in our DFT code (224 atoms): 355 s on 60 vCPUs (AMD EPYC).", "r²SCAN single point in our DFT code (224 atoms): 154 s on 60 vCPUs (AMD EPYC).", "r²SCAN single point in our DFT code, 2 runs (106 to 142 atoms): 89 to 101 s each on 16 vCPUs (AMD EPYC)."]}